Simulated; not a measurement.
{"formula": "Ca5Ge3H", "space_group": "I4/mcm", "property": "orbital make-up of the electronic states", "method": {"name": "r²SCAN, with Löwdin's projections of the states", "program": "our DFT code", "known_error": "In our tests on 61 crystals, our DFT code and VASP agreed within 0.05 eV on a centre and 1 point on a share nine times in ten, but another choice of orbitals often changes a share by 10 to 60% of itself, and typically moves a centre by 0.1 eV, or by 0.3 for an early metal's d and 0.7 for a metal's p."}, "notes": ["Our DFT code projects the states on free atoms' orbitals, made orthogonal by Löwdin's method, and our own script averages over energy, so counts and shares are approximate.", "A shell's centre is the mean energy of the middle 80% of its filled states, over all its element's atoms, and its marks are the means around their 10% and 90% points. Its count includes its share of the bonds, so a formally empty shell has one too.", "Energies are from the Fermi level, and states are counted down to −12 eV, or −17 for Ge 4s and Ge 4p. A shell may have gaps between its marks, so its centre is a mean and needn't be a level. Weight in a distant band can pull a mark far out, and the centre too.", "Densities of states are of both spins, and are converged to about 5%, except beside narrow peaks and in dips. Those at the Fermi level are averaged over about 0.1 eV, so beside a steep edge they take in its tail.", "The rest of the states lies in shells that aren't named, such as most elements' outer s, or in no orbital, as between the atoms. Most metals' empty p shells aren't projected on, so their neighbours' counts and shares take in part of that weight.", "The empty d shell of Ca is projected on for the shares, and not for the counts.", "The d shell of Ca is wide enough to take in part of the neighbours' states, so its weight at the Fermi level can be too high."], "caution": "The crystal's structure or ground state is in some doubt; see the notes after the results.", "structure": {"cell": {"a": 7.691, "c": 14.551}, "sites": [["Ca", "4c", 0, 0, 0], ["Ca", "16l", 0.1667, 0.6667, 0.1498], ["Ge", "4a", 0, 0, 0.25], ["Ge", "8h", 0.3839, 0.8839, 0], ["H", "4b", 0, 0.5, 0.25]], "relaxed_in": "r²SCAN", "starting_structure": "a calculated one from the Materials Project"}, "values": {"filled_shells": {"Ge 4s": {"electrons_per_atom": 1.7, "centre_eV": -7.61, "lower_mark_eV": -9.3, "upper_mark_eV": -5.5}, "Ge 4p": {"electrons_per_atom": 4.1, "centre_eV": -1.34, "lower_mark_eV": -3.2, "upper_mark_eV": -0.3}, "H 1s": {"electrons_per_atom": 1.6, "centre_eV": -4.0, "lower_mark_eV": -4.4, "upper_mark_eV": -1.8}}, "states_at_the_fermi_level_per_eV_per_atom": 0.45, "mean_states_per_eV_per_atom_in_ranges_from_the_fermi_level": {"−1.5 to 0 eV": 0.69, "−0.3 to 0 eV": 0.52, "0 to 0.3 eV": 0.37, "0 to 1.5 eV": 0.17}, "shares_at_the_fermi_level_percent": {"Ge 4p": 59, "Ca 3d": 37, "the rest": 3}, "states_at_the_fermi_level_per_eV_per_atom_of_its_element": {"Ca 3d": 0.3, "Ge 4s": 0.002, "Ge 4p": 0.8, "H 1s": 0.002}}, "ground_state": {"method": "r²SCAN", "program": "our DFT code", "energy_above_hull_meV_per_atom": 0, "magnetic_order": "ferromagnetic"}, "notes_on_the_results": {"notes": ["Within 1.5 eV of the Fermi level the density of states, per eV and atom and averaged over about 0.1 eV, is highest (1.03) at −0.75 eV. It stays above half of that from −1.43 to −0.48 eV. Unaveraged, it is under 0.002, as in a gap or a very light band, from about +0.23 to +1.03 eV.", "The remaining notes are on the crystal's structure and ground state.", "DFT often gives a metal weak moments that the real one lacks, so this one's may not be real."]}, "run_times": {"this_property": ["Our DFT code, r²SCAN single point with density of states, 2 runs (18 atoms, 6×6×6 k-mesh, 10×10×10 k-mesh for the density of states, spin-polarised): 86 s to 1.8 min each on 16 vCPUs (AMD EPYC).", "Of these, the runs added for the analysis of the shells (methods run: r²SCAN) used 29 vCPU-minutes.", "Of these, the runs added for the analysis of the Fermi level (methods run: r²SCAN) used 23 vCPU-minutes.", "A calculation may also rest on runs that weren't added for it."]}}